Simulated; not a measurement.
{"formula": "Ru", "space_group": "P6_3/mmc", "property": "sound speeds, the Debye temperature, and rough estimates of the thermal conductivity", "method": {"name": "Christoffel's equation for sound, starting from the crystal as relaxed in AM05", "program": "VASP 6.6.1", "run_in": "AM05", "by_quantity": ["Debye temperature, longitudinal speed of sound, transverse speed of sound: AM05, from the elastic constants"], "in_general": "The elastic constants, from strained cells in the ground state's own method, give the speeds and the Debye temperature. Cahill's model gives the conductivity of a glass, and Slack's formula a rough one for the crystal, with no scattering calculated and the anharmonicity guessed from Poisson's ratio. In our test on 51 measured crystals, with r²SCAN's elastic constants, Slack's was typically off by a factor of 2.6, either way. The ground state's own program gives the stresses. Our own scripts fit the elastic constants to them, and apply the published formulas."}, "values": {"longitudinal_sound_speed_of_a_polycrystal_in_km/s": 7.14, "shear_sound_speed_of_a_polycrystal_in_km/s": 4.17, "Debye_mean_of_the_sound_speeds_in_km/s": 4.62, "highest_sound_speed_in_any_direction_in_km/s": 7.54, "lowest_sound_speed_in_any_direction_in_km/s": 4.07, "acoustic_impedance_of_a_polycrystal_in_MRayl": 90.6, "Debye_temperature_from_the_elastic_constants_in_K": 582, "least_lattice_thermal_conductivity_at_300_K_by_Cahill's_model_in_W/(m_K)": 1.24, "lattice_thermal_conductivity_at_300_K_by_Slack's_formula_in_W/(m_K)": null}, "structure": {"cell": {"a": 2.686, "c": 4.239}, "sites": [["Ru", "2c", "1/3", "2/3", 0.25]], "relaxed_in": "AM05", "starting_structure": "a measured one from the Crystallography Open Database"}, "notes_on_the_results": {"notes": ["Sound, from the elastic constants by VASP's AM05: in a polycrystal 7.14 km/s lengthwise and 4.17 in shear, from a bulk modulus of 353 GPa, a shear modulus of 221 GPa and a density of 12.68 g/cm³. Its acoustic impedance is 90.6 MRayl.", "The three waves' speeds in km/s are 7.10, 4.13 and 4.07 along a; 7.54, 4.07 and 4.07 along c. Over all directions they range from 4.07 to 7.54.", "Debye temperature: 582 K, from a mean speed of 4.62 km/s, which is over the single crystal's directions and weights the slowest waves most.", "Cahill's model gives 1.24 W/(m K) at 300 K for the conductivity that its lattice would have as a glass, which is roughly the least that it could have.", "In AM05 it is a metal, whose electrons carry and scatter heat, so Slack's estimate is left out."]}, "run_times": {"this_calculation": ["The learned potential PET-OMat, finite-difference Hessian to precondition DFT's relaxation, 4 runs (2 atoms): 1 to 11 s each on 4 vCPUs (AMD EPYC), summing to 23 s.", "VASP, AM05 relaxation in a fixed cell for the elastic constants, 4 runs (2 atoms, 17,100 k-points): from 37 s (1 step) to 12 min (2 steps) on 16 vCPUs, summing to 23 min.", "Together these used 6.3 vCPU-hours."]}}